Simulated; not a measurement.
{"material": "amorphous Ti₀.₉B₀.₁O₁.₄₂N₀.₃₅ on GaN", "family": "amorphous insulators on GaN and silicon carbide", "design": {"channel": "GaN", "host": "Ti", "guest": "B", "share": 0.1, "nitrogen": 0.2}, "what": "one cell of amorphous Ti₀.₉B₀.₁O₁.₄₂N₀.₃₅", "formula": "Ti35B4N14O55", "method": "Quenched from the melt with the learned potential PET-MAD, which also gave the vibrations, and relaxed with its cell in r²SCAN (our DFT code). The gap with vibrations is from one snapshot, so its difference from the gap at rest is noisy. A gap is at Γ. It passes over one filled level for every 20 anions, and up to as many empty ones that are spread over fewer than ten atoms. The optical permittivity is from r²SCAN in VASP.", "check_against_measurements": {"summary": "Barriers for holes were compared with 18 photoemission values from three groups, mostly of simple oxides on GaN. A change of insulator within one group's values was 0.63 eV off, against 1.03 eV for predicting no change, but among the metal oxides alone it was hardly better than predicting no change. Barriers for electrons failed the same check (1.6 eV off, no better than no change), and oxynitrides, the interface's own dipole and the other properties are unchecked.", "properties": {"barrier for holes": {"bar": "missed, with an error in a change of 0.63 eV, where 0.5 was allowed and predicting no change gives 1.03", "least_change_taken_as_resolved": "0.65 eV"}}, "failed": {"barrier for electrons": "an error in a change of 1.63 eV, against a bar of 0.50 and 1.60 for predicting no change"}}, "known_limit": "Against 12 measured cases on GaN and SiC, ten of this method's conduction edges were within about 0.8 eV, as often high as low. MgO's was about 3 eV too low, and that of an oxide of Al and Ti 1.5 eV too high. So a change in the barrier for electrons between insulators was no better than predicting none.", "caveats": ["By our own rule, a cell is partly crystallised if its cations' strongest Bragg peak is over half a perfect crystal's. Glassy ones have 0.15 to 0.4 of it, and some lie between.", "The hybrid's gaps of these glasses can miss those of real films by about 2 eV either way. Silica's is 9.9 eV against a measured 8.9 (Afanas'ev and Stesmans, 2000), and MgO's barriers on GaN are 2.3 eV for holes and 0.1 for electrons, against a measured 1.2 and 2.8 (Supardan and colleagues, 2019)."], "quench_ps": 14.4, "partly_crystallised": false, "gap_ev": {"r2scan": 2.238, "hse06": 3.198, "dielectric_dependent_pbe0": 3.307, "dielectric_dependent_pbe0_with_vibrations": 3.104}, "cations": {"B": {"anions_around": 3.0, "median_bond_angstrom": 1.432}, "Ti": {"anions_around": 5.457, "median_bond_angstrom": 1.943}}, "largest_force_left_ev_angstrom": 0.05, "structure_from_learned_potential": {"lattice_angstrom": [[10.958, 0.0, 0.0], [0.0, 10.958, 0.0], [0.0, 0.0, 10.958]], "sites_fractional": [["Ti", 0.3393, 0.0587, 0.0638], ["O", 0.2936, 0.8719, 0.7952], ["O", 0.4851, 0.1958, 0.3868], ["Ti", 0.1289, 0.8867, 0.7781], ["Ti", 0.6034, 0.5198, 0.3539], ["O", 0.0697, 0.903, 0.2769], ["O", 0.1763, 0.2728, 0.3521], ["Ti", 0.8093, 0.1286, 0.8287], ["O", 0.666, 0.4935, 0.7495], ["O", 0.1092, 0.697, 0.7697], ["N", 0.406, 0.9089, 0.1298], ["O", 0.9171, 0.5288, 0.7657], ["O", 0.8422, 0.4201, 0.543], ["N", 0.534, 0.8515, 0.3149], ["Ti", 0.5997, 0.1971, 0.035], ["B", 0.4281, 0.9179, 0.2629], ["Ti", 0.8898, 0.5557, 0.4482], ["O", 0.5234, 0.2768, 0.1466], ["Ti", 0.5786, 0.9411, 0.9874], ["Ti", 0.3104, 0.1379, 0.3745], ["O", 0.8298, 0.2805, 0.7288], ["Ti", 0.4758, 0.2903, 0.5468], ["Ti", 0.1422, 0.4114, 0.4688], ["Ti", 0.1292, 0.205, 0.9218], ["O", 0.0348, 0.5555, 0.9846], ["O", 0.5078, 0.2534, 0.712], ["O", 0.9418, 0.6698, 0.5485], ["Ti", 0.1839, 0.1582, 0.6355], ["N", 0.0308, 0.4872, 0.3773], ["O", 0.2008, 0.06, 0.9774], ["O", 0.7118, 0.8898, 0.5408], ["O", 0.4473, 0.6522, 0.9996], ["Ti", 0.0149, 0.5134, 0.1445], ["Ti", 0.2041, 0.3104, 0.1518], ["O", 0.6776, 0.7215, 0.674], ["Ti", 0.6782, 0.9246, 0.2395], ["O", 0.6931, 0.3645, 0.301], ["N", 0.7308, 0.987, 0.9035], ["N", 0.7672, 0.2425, 0.1355], ["Ti", 0.1925, 0.6198, 0.2979], ["B", 0.7284, 0.7293, 0.0242], ["N", 0.1678, 0.0641, 0.4692], ["B", 0.7774, 0.3573, 0.2015], ["Ti", 0.3904, 0.5582, 0.5582], ["Ti", 0.7908, 0.0366, 0.4987], ["Ti", 0.0965, 0.9079, 0.4386], ["O", 0.844, 0.8052, 0.7962], ["Ti", 0.8873, 0.8944, 0.9545], ["N", 0.06, 0.2664, 0.0762], ["O", 0.744, 0.6015, 0.3811], ["Ti", 0.7783, 0.6333, 0.7777], ["Ti", 0.9416, 0.8241, 0.1977], ["Ti", 0.708, 0.8827, 0.7319], ["O", 0.3029, 0.1593, 0.1975], ["Ti", 0.5769, 0.8009, 0.4816], ["O", 0.3185, 0.6933, 0.2318], ["O", 0.2743, 0.2943, 0.9903], ["O", 0.4711, 0.0924, 0.9591], ["O", 0.2538, 0.2288, 0.7766], ["O", 0.15, 0.737, 0.428], ["N", 0.6967, 0.6406, 0.9308], ["O", 0.3546, 0.9787, 0.3429], ["O", 0.2551, 0.4935, 0.8479], ["O", 0.9457, 0.1297, 0.922], ["N", 0.6342, 0.8048, 0.0842], ["O", 0.524, 0.6414, 0.4781], ["N", 0.0678, 0.2704, 0.5726], ["O", 0.2711, 0.5242, 0.4337], ["O", 0.3735, 0.4179, 0.6469], ["O", 0.0333, 0.6699, 0.2139], ["Ti", 0.9213, 0.1584, 0.1155], ["N", 0.1772, 0.4752, 0.1858], ["O", 0.2974, 0.6867, 0.611], ["Ti", 0.3469, 0.3627, 0.8277], ["O", 0.1039, 0.0537, 0.7384], ["O", 0.8472, 0.2099, 0.4853], ["O", 0.6875, 0.237, 0.8878], ["O", 0.5007, 0.4041, 0.8955], ["O", 0.0481, 0.8798, 0.9193], ["O", 0.5444, 0.5869, 0.2223], ["O", 0.8129, 0.8312, 0.2943], ["O", 0.4662, 0.867, 0.5795], ["O", 0.8591, 0.4471, 0.1801], ["O", 0.9684, 0.1664, 0.2725], ["O", 0.6642, 0.2964, 0.5639], ["O", 0.4642, 0.6321, 0.7485], ["Ti", 0.6516, 0.3309, 0.7483], ["Ti", 0.5393, 0.5702, 0.8846], ["O", 0.4912, 0.428, 0.452], ["N", 0.6988, 0.0587, 0.3578], ["O", 0.7783, 0.0465, 0.6796], ["N", 0.6195, 0.0545, 0.1363], ["Ti", 0.4173, 0.7936, 0.7235], ["O", 0.1032, 0.5006, 0.6264], ["Ti", 0.6217, 0.1877, 0.2755], ["Ti", 0.9669, 0.3763, 0.6922], ["Ti", 0.0918, 0.5431, 0.8348], ["B", 0.7843, 0.3079, 0.5285], ["N", 0.8553, 0.7589, 0.0486], ["O", 0.5459, 0.8692, 0.8193], ["O", 0.9485, 0.0021, 0.4628], ["O", 0.0549, 0.3477, 0.8254], ["Ti", 0.1123, 0.6802, 0.5909], ["O", 0.3296, 0.2034, 0.5432], ["O", 0.9054, 0.9824, 0.1109], ["Ti", 0.4671, 0.7215, 0.146], ["Ti", 0.0264, 0.167, 0.4251], ["O", 0.088, 0.8533, 0.6113]]}, "structure_after_r2scan": {"lattice_angstrom": [[10.992, 0.037, 0.167], [0.037, 10.929, -0.186], [0.167, -0.186, 10.962]], "sites_fractional": [["Ti", 0.3384, 0.052, 0.0595], ["O", 0.2911, 0.8722, 0.8051], ["O", 0.4808, 0.2009, 0.3833], ["Ti", 0.1288, 0.8921, 0.7826], ["Ti", 0.6117, 0.525, 0.3522], ["O", 0.0683, 0.8988, 0.2765], ["O", 0.1834, 0.2745, 0.3497], ["Ti", 0.8082, 0.1285, 0.8298], ["O", 0.6734, 0.4936, 0.7489], ["O", 0.1098, 0.701, 0.7714], ["N", 0.4056, 0.9063, 0.1216], ["O", 0.9227, 0.5266, 0.77], ["O", 0.8406, 0.4143, 0.5491], ["N", 0.5267, 0.8565, 0.3064], ["Ti", 0.6036, 0.1919, 0.0402], ["B", 0.4227, 0.9206, 0.2543], ["Ti", 0.8902, 0.5513, 0.4615], ["O", 0.5315, 0.2846, 0.1471], ["Ti", 0.574, 0.9337, 0.9809], ["Ti", 0.3077, 0.1442, 0.3709], ["O", 0.8264, 0.2787, 0.735], ["Ti", 0.4733, 0.2957, 0.5483], ["Ti", 0.1461, 0.4125, 0.472], ["Ti", 0.1312, 0.1969, 0.9101], ["O", 0.0392, 0.5542, 0.9803], ["O", 0.4942, 0.2572, 0.7146], ["O", 0.94, 0.669, 0.5637], ["Ti", 0.1812, 0.1593, 0.6294], ["N", 0.034, 0.4892, 0.3886], ["O", 0.2031, 0.0586, 0.97], ["O", 0.6939, 0.8918, 0.546], ["O", 0.4502, 0.6524, 0.9963], ["Ti", 0.0166, 0.5097, 0.1353], ["Ti", 0.2055, 0.307, 0.1468], ["O", 0.6888, 0.7177, 0.6781], ["Ti", 0.6781, 0.9262, 0.2378], ["O", 0.6976, 0.3651, 0.302], ["N", 0.7271, 0.989, 0.9095], ["N", 0.7718, 0.2383, 0.1347], ["Ti", 0.1925, 0.6163, 0.2947], ["B", 0.7281, 0.7286, 0.0255], ["N", 0.1644, 0.0669, 0.467], ["B", 0.7817, 0.3551, 0.2013], ["Ti", 0.3932, 0.5594, 0.5511], ["Ti", 0.787, 0.0287, 0.4995], ["Ti", 0.0981, 0.9069, 0.436], ["O", 0.8453, 0.8059, 0.801], ["Ti", 0.8813, 0.8954, 0.9588], ["N", 0.0639, 0.2643, 0.0723], ["O", 0.754, 0.5975, 0.3832], ["Ti", 0.7881, 0.635, 0.78], ["Ti", 0.9391, 0.8189, 0.1978], ["Ti", 0.7075, 0.8783, 0.7326], ["O", 0.3059, 0.1594, 0.1898], ["Ti", 0.5588, 0.8173, 0.4719], ["O", 0.3196, 0.6912, 0.23], ["O", 0.2807, 0.2944, 0.9838], ["O", 0.4749, 0.0878, 0.9631], ["O", 0.2555, 0.2283, 0.7713], ["O", 0.1462, 0.7356, 0.4293], ["N", 0.698, 0.6402, 0.9305], ["O", 0.3447, 0.9811, 0.3343], ["O", 0.2604, 0.4925, 0.8443], ["O", 0.9418, 0.127, 0.9252], ["N", 0.6337, 0.8074, 0.084], ["O", 0.5235, 0.6543, 0.4722], ["N", 0.0666, 0.2718, 0.5711], ["O", 0.2748, 0.5246, 0.4293], ["O", 0.3721, 0.4213, 0.6376], ["O", 0.0332, 0.6641, 0.2148], ["Ti", 0.9245, 0.1562, 0.1159], ["N", 0.1772, 0.473, 0.1828], ["O", 0.2969, 0.6901, 0.611], ["Ti", 0.3504, 0.355, 0.8323], ["O", 0.1052, 0.0623, 0.7466], ["O", 0.8437, 0.2027, 0.4937], ["O", 0.6787, 0.2335, 0.8876], ["O", 0.5083, 0.4089, 0.8862], ["O", 0.0422, 0.8871, 0.9222], ["O", 0.5553, 0.5905, 0.2204], ["O", 0.8102, 0.8291, 0.2962], ["O", 0.4493, 0.8781, 0.5804], ["O", 0.8633, 0.4433, 0.1765], ["O", 0.9717, 0.172, 0.2747], ["O", 0.66, 0.2926, 0.5727], ["O", 0.4685, 0.6352, 0.7385], ["Ti", 0.6406, 0.3333, 0.7579], ["Ti", 0.543, 0.5758, 0.8739], ["O", 0.5045, 0.4339, 0.4545], ["N", 0.6983, 0.0585, 0.362], ["O", 0.7855, 0.039, 0.6834], ["N", 0.6144, 0.0568, 0.1481], ["Ti", 0.4068, 0.7918, 0.717], ["O", 0.1101, 0.5028, 0.6315], ["Ti", 0.6237, 0.1877, 0.2791], ["Ti", 0.9628, 0.3718, 0.6987], ["Ti", 0.1021, 0.5432, 0.8276], ["B", 0.7808, 0.3035, 0.5378], ["N", 0.8551, 0.7566, 0.0489], ["O", 0.5461, 0.8663, 0.8172], ["O", 0.9467, 0.9971, 0.4631], ["O", 0.0558, 0.3425, 0.8238], ["Ti", 0.1095, 0.6834, 0.5933], ["O", 0.3262, 0.2073, 0.5404], ["O", 0.8976, 0.9815, 0.1192], ["Ti", 0.4706, 0.7175, 0.1463], ["Ti", 0.019, 0.1649, 0.4274], ["O", 0.0922, 0.8591, 0.615]]}, "run_times": ["r²SCAN and HSE06 on the channel's crystal in our DFT code (4 atoms): 11 s on 16 vCPUs (Intel Xeon).", "melt, quench and vibrations of the glass with PET-MAD, 6 runs (108 atoms): 2,023 to 2,277 s each on 4 vCPUs (AMD EPYC).", "r²SCAN relaxation of the glass in our DFT code, 6 runs (108 atoms): 264 to 528 s each on 16 vCPUs (Intel Xeon).", "levels of the glass in our DFT code, once with HSE06 and twice with dielectric-dependent PBE0, 6 runs (108 atoms): 403 to 720 s each on 16 vCPUs (Intel Xeon).", "melt and quench of the insulator on the channel with PET-MAD, 10 runs (290 atoms): 807 to 1,918 s each on 16 vCPUs (AMD EPYC, Intel Xeon).", "r²SCAN relaxation of the stack in our DFT code, 10 runs (380 atoms): 521 to 1,030 s each on 16 vCPUs (Intel Xeon)."]}